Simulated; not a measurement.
{"formula": "AgGa(SO4)2", "space_group": "C2/m", "property": "orbital make-up of the electronic states", "method": {"name": "r²SCAN, with Löwdin's projections of the states", "program": "our DFT code", "known_error": "In our tests on 61 crystals, our DFT code and VASP agreed within 0.05 eV on a centre and 1 point on a share nine times in ten, but another choice of orbitals often changes a share by 10 to 60% of itself, and typically moves a centre by 0.1 eV, or by 0.3 for an early metal's d and 0.7 for a metal's p."}, "notes": ["Our DFT code projects the states on free atoms' orbitals, made orthogonal by Löwdin's method, and our own script averages over energy, so counts and shares are approximate.", "A shell's centre is the mean energy of the middle 80% of its filled states, over all its element's atoms, and its marks are the means around their 10% and 90% points. Its count includes its share of the bonds, so a formally empty shell has one too.", "Energies are from the valence-band top, and states are counted down to −12 eV, or −17 for Ga 4s. A shell may have gaps between its marks, so its centre is a mean and needn't be a level. Weight in a distant band can pull a mark far out, and the centre too.", "The shares of the highest filled and the lowest empty state are means over any states that are degenerate with them. Those within 0.3 eV can differ, since a flatter band nearby can outweigh that state.", "The remaining notes are on the crystal's structure and ground state.", "r²SCAN puts Cu's and Ag's filled d levels too high, so such a compound's gap is typically 0.8 to 1.5 eV too narrow, and can close."], "caution": "Some of these results are doubtful; see the notes after them.", "structure": {"cell": {"a": 7.945, "b": 5.131, "c": 7.265, "beta": 91.77}, "sites": [["Ag", "2a", 0, 0, 0], ["Ga", "2c", 0, 0, 0.5], ["S", "4i", 0.3608, 0, 0.7129], ["O", "4i", 0.2386, 0, 0.5553], ["O", "4i", 0.2874, 0, 0.8919], ["O", "8j", 0.0291, 0.2645, 0.3056]], "relaxed_in": "r²SCAN", "starting_structure": "a calculated one from the Materials Project"}, "values": {"filled_shells": {"Ag 4d": {"electrons_per_atom": 10.0, "centre_eV": -0.78, "lower_mark_eV": -2.2, "upper_mark_eV": -0.2}, "Ga 4s": {"electrons_per_atom": 0.5, "centre_eV": -9.74, "lower_mark_eV": -12.0, "upper_mark_eV": -4.3}, "Ga 4p": {"electrons_per_atom": 0.9, "centre_eV": -7.85, "lower_mark_eV": -10.8, "upper_mark_eV": -3.9}, "S 3p": {"electrons_per_atom": 1.2, "centre_eV": -7.36, "lower_mark_eV": -9.1, "upper_mark_eV": -4.3}, "O 2p": {"electrons_per_atom": 4.8, "centre_eV": -4.13, "lower_mark_eV": -8.4, "upper_mark_eV": -1.6}}, "shares_within_0.3_eV_of_the_valence_band_top_percent": {"Ag 4d": 76, "O 2p": 21, "S 3p": 1, "the rest": 3}, "shares_within_0.3_eV_of_the_conduction_band_bottom_percent": {"Ga 4s": 21, "O 2p": 4, "S 3p": 2, "Ga 4p": 1, "the rest": 72}, "shares_of_the_highest_filled_state_percent": {"Ag 4d": 72, "O 2p": 25, "the rest": 2}, "shares_of_the_lowest_empty_state_percent": {"Ga 4s": 21, "O 2p": 3, "S 3p": 2, "the rest": 74}}, "ground_state": {"method": "r²SCAN", "program": "our DFT code", "energy_above_hull_meV_per_atom": 0, "magnetic_order": "none"}, "notes_on_the_results": {"notes": ["What a shell has below the lowest energy that is counted, as in the 2s bands of N, O and F, is left out, so its count can be short. That limit may run through a band here, so the marks and centres of Ga 4p may depend on it.", "The rest of the states lies in shells that aren't named, such as most elements' outer s, or in no orbital, as between the atoms. At the conduction-band bottom it is so large that the named shells are a poor description. Most metals' empty p shells aren't projected on, so their neighbours' counts and shares take in part of that weight."]}, "run_times": {"this_property": ["Our DFT code, r²SCAN single point with density of states (12 atoms, 144 k-points, 1,352-point k-mesh for the density of states): 17 s on 16 vCPUs (AMD EPYC)."]}}